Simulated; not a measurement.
{"formula": "Co2VGa", "space_group": "Fm-3m", "property": "relaxed structure and ground state", "method": {"name": "revPBE", "program": "dft", "in_general": "The crystal is relaxed with density functional theory in a plane-wave PAW code, using revPBE, a GGA functional, with spin. DFT starts from a learned potential's guess (PET-MAD or PET-OMat) where that lies near the starting structure, and from the starting structure too where the guess goes far. A few collinear magnetic orders are tried wherever a moment survives, and the relaxation keeps the starting symmetry unless such an order lowers it. All this is at 0 K, for perfectly ordered crystals, without zero-point energy, spin–orbit coupling, a Hubbard U or long-range dispersion forces."}, "structure": {"cell": {"a": 5.797}, "sites": [["Co", "8c", 0.25, 0.25, 0.25], ["V", "4a", 0, 0, 0], ["Ga", "4b", 0.5, 0.5, 0.5]], "relaxed_in": "revPBE", "starting_structure": "a measured one from the Crystallography Open Database", "before_relaxation": {"space_group": "Fm-3m", "cell": {"a": 5.782}, "sites": [["Co", "8c", 0.25, 0.25, 0.25], ["V", "4a", 0, 0, 0], ["Ga", "4b", 0.5, 0.5, 0.5]]}}, "values": {"volume_Å3_per_atom": 12.17, "density_g_per_cm3": 8.13, "formation_energy_eV_per_atom": -0.29, "band_gap_eV": 0.0, "magnetic_order": "ferromagnetic", "net_spin_moment_μB_per_formula_unit": 2.0, "largest_atomic_spin_moment_μB": 0.97}, "measured": ["Measured at an unlisted temperature: a = 5.782 Å (Dopovidi Akademii Nauk Ukrains'koi RSR, page 1329, 1962; COD 1524871). The relaxed volume is 0.8% larger."], "notes_on_the_results": {"notes": ["Relaxed Co₂VGa: space group Fm-3m, 4 atoms in the primitive cell, 12.17 Å³ per atom, 8.13 g/cm³", "Neighbours: Co has 4 Ga at 2.51 Å, 4 V at 2.51 Å and 6 Co at 2.90 Å. V has 8 Co at 2.51 Å and 6 Ga at 2.90 Å. Ga has 8 Co at 2.51 Å and 6 V at 2.90 Å.", "Formation energy: −0.290 eV per atom, from ferromagnetic hcp Co (space group P6_3/mmc), bcc V (space group Im-3m) and α-Ga (space group Cmce).", "Magnetism: ferromagnetic, with a net moment of 2.00 μB per formula unit (μ₀M = 0.479 T). The moments within atomic spheres, whose radii are about 0.4 of each atom's shortest bond and so grow with it, are Co 0.97, V 0.16 μB.", "This is the lowest state found from eight collinear starts. On the structure relaxed from parallel spins, rougher runs with fewer k-points give the states these energies in meV per Co, by the share of Co–Co pairs that are opposed: parallel, 0; 1/6 at 2.90 Å, +46; 2/3 at 2.90 Å, +79; half at 2.90 Å, +79. With each relaxed and with the full k-points, the best other state of short period lies 78 meV per Co higher. An order that turns over less often, as with two layers up and two down, or unevenly, as with one spin in four, lies closer to parallel spins, at +46 meV per Co in the rougher runs, but isn't counted as the best other state. The list leaves out further states, from +80 up.", "Band gap (revPBE): none, so it is a metal. The density of states at the Fermi level, averaged over about 0.1 eV, is 0.40 per eV per atom. Its spin polarisation is 99%, in favour of the majority spin. It is a half-metal: the minority spin has a gap of 0.20 eV, with the Fermi level 0.14 eV above the gap's lower edge."]}, "run_times": {"this_calculation": ["revPBE single point, 10 runs: from 4 s (4 atoms, 6×6×6 k-mesh, spin-polarised) to 28 s (16 atoms, 216 k-points, spin-polarised, light settings) on 4 vCPUs (Intel Xeon), summing to 1.7 min.", "revPBE relaxation, 7 runs: from 5 s (4 atoms, 9×9×9 k-mesh, 5 steps) to 48 s (8 atoms, 392 k-points, spin-polarised, 11 steps) on 4 vCPUs (Intel Xeon), summing to 2.5 min.", "revPBE single point (4 atoms, 9×9×9 k-mesh, spin-polarised, light settings): 10 s on 4 vCPUs (Intel Xeon).", "revPBE single point with band energies, 2 runs (4 atoms, 16×16×16 k-mesh, spin-polarised): 6 s (bands at 5 k-points) and 8 s (bands at 145 k-points) on 4 vCPUs (Intel Xeon).", "Together these used 18 vCPU-minutes."]}}